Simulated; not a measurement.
{"formula": "Ge2ON2", "space_group": "Imm2", "property": "spin–orbit splittings at the band edges", "method": {"name": "r²SCAN with spin–orbit coupling", "program": "dft", "known_error": "In our tests on 11 semiconductors with no atom heavier than tellurium, r²SCAN's split-off energies were typically 5% under the measured ones (in Carrier and Wei, arXiv:cond-mat/0403409), while its gaps are usually too narrow, and its spin splittings have had only one test against measurement (Sakano et al., arXiv:1205.3005)."}, "notes": ["The bands, and so the gap, were made self-consistent with spin–orbit coupling, with no atom moved.", "Coordinates of k are in the reciprocal axes of the conventional cell.", "The remaining notes are on the crystal's structure and ground state.", "The gap in r²SCAN is typically 20 to 30% too narrow, by our tests."], "caution": "The crystal's structure or ground state is in some doubt; see the notes after the results.", "structure": {"cell": {"a": 3.067, "b": 9.223, "c": 4.873}, "sites": [["Ge", "4d", 0, 0.1756, 0], ["O", "2a", 0, 0, 0.1405], ["N", "4d", 0, 0.2948, 0.3039]], "relaxed_in": "r²SCAN", "starting_structure": "a calculated one from the Alexandria database"}, "values": {"r²SCAN_gap_without_the_coupling_eV": 3.23, "r²SCAN_gap_with_the_coupling_eV": 3.23, "valence_top_at": "zone-boundary point k = (0, 1, 0)", "conduction_bottom_at": "Γ", "valence_spin_splitting_meV": 0, "valence_spin_splitting_coefficient_α_eV_Å": "under 0.05", "conduction_spin_splitting_meV": 0, "conduction_spin_splitting_coefficient_α_eV_Å": "under 0.05"}, "ground_state": {"method": "r²SCAN", "program": "dft", "energy_above_hull_meV_per_atom": 31, "magnetic_order": "none"}, "notes_on_the_results": {"notes": ["Without the coupling, neither edge is a threefold level that lies clear of the other bands, so no split-off energy is given.", "Spins at the valence edge: the band's two branches lie within 1 meV of each other. Near the zone-boundary point k = (0, 1, 0) they have no splitting that is linear in k, or one with a coefficient under 0.05 eV Å. The fit gives about 0.013, which is too small to be resolved here.", "Spins at the conduction edge: the band's two branches lie within 1 meV of each other. Near Γ they have no splitting that is linear in k, or one with a coefficient under 0.05 eV Å.", "The remaining notes are on the crystal's structure and ground state.", "Another structure of this formula, a measured one (COD 1001224) in space group Cmc2_1, lies 26 meV per atom below the crystal."]}, "run_times": {"this_property": ["r²SCAN+SOC single point with band energies (5 atoms, 128 k-points, with a search for the band edges over many further k-points): 7 s on 16 vCPUs (AMD EPYC)."]}}